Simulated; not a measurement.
{"formula": "RbCuSbCl6", "space_group": "P1", "property": "Bader charges", "method": {"name": "r²SCAN+U+rVV10 (U = 3 eV on Cu), with Bader's analysis of the density", "program": "our DFT code", "known_error": "In our tests on over 100 crystals, our DFT code's and VASP's mean charges of an element differed by 0.01 e in the median, and by about 0.3 e at most, in perchlorates, where our DFT code's match a calculation with all the electrons."}, "notes": ["Sites are numbered by element in the order of the structure's list, and are given only where an element's atoms differ by 0.05 e or more.", "A Bader charge is not an oxidation state: in a salt it's usually smaller, and in an alloy it also counts how the atoms share the space.", "Our own script averages the atoms' charges, and gives any maximum of the density on a bond between two like atoms of a non-metal or metalloid to those atoms.", "The values leave out spin–orbit coupling.", "The remaining notes are on the crystal's structure and ground state.", "In our tests on five chlorides and bromides, the gap in r²SCAN with a U was up to 1.5 eV too narrow.", "r²SCAN+U+rVV10 can choose the wrong magnetic order, or give one to a crystal that really has none."], "caution": "The crystal's structure or ground state is in some doubt; see the notes after the results.", "values": {"mean_charges_e": {"Rb": 0.88, "Cu": 1.01, "Sb": 1.69, "Cl": -0.6}, "charges_of_unlike_sites_e": {"Cl1": -0.63, "Cl2": -0.56, "Cl3": -0.6, "Cl4": -0.59, "Cl5": -0.59, "Cl6": -0.61}, "mean_basin_volumes_Å3": {"Rb": 26.7, "Cu": 11.6, "Sb": 22.0, "Cl": 29.7}}, "structure": {"cell": {"a": 6.522, "b": 7.211, "c": 5.827, "alpha": 91.08, "beta": 89.63, "gamma": 119.55}, "sites": [["Rb", "1a", 0, 0, 0], ["Cu", "1a", 0.6602, 0.332, 0.6521], ["Sb", "1a", 0.3375, 0.6706, 0.627], ["Cl", "1a", 0.0064, 0.7107, 0.4561], ["Cl", "1a", -0.0027, 0.4226, 0.8824], ["Cl", "1a", 0.4324, 0.9234, 0.9469], ["Cl", "1a", 0.3392, 0.2683, 0.4508], ["Cl", "1a", 0.5663, 0.5213, 0.9143], ["Cl", "1a", 0.713, 0.0813, 0.4543]], "relaxed_in": "r²SCAN+U+rVV10 (U = 3 eV on Cu)", "starting_structure": "a calculated one from the Alexandria database"}, "ground_state": {"method": "r²SCAN+U+rVV10", "program": "our DFT code", "energy_above_hull_meV_per_atom": 54, "magnetic_order": "antiferromagnetic"}, "notes_on_the_results": {"notes": ["The remaining notes are on the crystal's structure and ground state.", "The crystal's relaxation moved far from the starting structure."]}, "run_times": {"this_property": ["Our DFT code, r²SCAN+U+rVV10 single point with Bader charges (18 atoms, 96 k-points, spin-polarised): 91 s on 16 vCPUs (Intel Xeon)."]}}